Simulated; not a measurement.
{"formula": "Ba8Al10O5(BO3)12", "space_group": "P-1", "property": "Bader charges", "method": {"name": "r²SCAN, with Bader's analysis of the density", "program": "our DFT code", "known_error": "In our tests on over 100 crystals, our DFT code's and VASP's mean charges of an element differed by 0.01 e in the median, and by about 0.3 e at most, in perchlorates, where our DFT code's match a calculation with all the electrons."}, "notes": ["Sites are numbered by element in the order of the structure's list, and are given only where an element's atoms differ by 0.05 e or more.", "A Bader charge is not an oxidation state: in a salt it's usually smaller, and in an alloy it also counts how the atoms share the space.", "Our own script averages the atoms' charges, and gives any maximum of the density on a bond between two like atoms of a non-metal or metalloid to those atoms.", "The remaining notes are on the crystal's structure and ground state.", "The gap in r²SCAN is typically 20 to 30% too narrow, by our tests."], "structure": {"cell": {"a": 9.255, "b": 9.823, "c": 11.109, "alpha": 76.17, "beta": 73.37, "gamma": 78.04}, "sites": [["Ba", "2i", 0.2764, 0.448, 0.8558], ["Ba", "2i", 0.2891, 0.5565, 0.443], ["Ba", "2i", 0.2897, 0.072, 0.4465], ["Ba", "2i", 0.3041, 0.9251, 0.8476], ["Al", "2i", 0.0481, 0.1605, 0.0073], ["Al", "2i", 0.0797, 0.292, 0.7068], ["Al", "2i", 0.0839, 0.7888, 0.7035], ["Al", "2i", 0.3696, 0.863, 0.2045], ["Al", "2i", 0.3973, 0.3659, 0.1866], ["B", "2i", 0.0605, 0.9243, 0.3369], ["B", "2i", 0.0685, 0.426, 0.3344], ["B", "2i", 0.3195, 0.151, 0.0915], ["B", "2i", 0.3823, 0.6585, 0.0601], ["B", "2i", 0.401, 0.2154, 0.6562], ["B", "2i", 0.4035, 0.7153, 0.645], ["O", "1a", 0, 0, 0], ["O", "2i", 0.0344, 0.562, 0.3595], ["O", "2i", 0.0372, 0.0622, 0.3529], ["O", "2i", 0.053, 0.6355, 0.6663], ["O", "2i", 0.0594, 0.1353, 0.6659], ["O", "2i", 0.0593, 0.2857, 0.8665], ["O", "2i", 0.0746, 0.7686, 0.8643], ["O", "2i", 0.2041, 0.8472, 0.3304], ["O", "2i", 0.214, 0.3568, 0.3209], ["O", "2i", 0.2408, 0.1173, 0.0185], ["O", "2i", 0.2741, 0.3138, 0.6346], ["O", "2i", 0.2756, 0.8153, 0.6274], ["O", "2i", 0.3243, 0.2898, 0.0887], ["O", "2i", 0.3624, 0.7981, 0.0747], ["O", "2i", 0.3814, 0.554, 0.1672], ["O", "2i", 0.3953, 0.0429, 0.1674], ["O", "2i", 0.4039, 0.6351, 0.939], ["O", "2i", 0.4217, 0.5838, 0.6215], ["O", "2i", 0.4371, 0.0916, 0.6162], ["O", "2i", 0.4831, 0.2482, 0.7308], ["O", "2i", 0.4957, 0.2475, 0.3013]], "relaxed_in": "r²SCAN", "starting_structure": "a calculated one from the Materials Project"}, "values": {"mean_charges_e": {"Ba": 1.66, "Al": 2.57, "B": 2.42, "O": -1.66}, "charges_of_unlike_sites_e": {"O1": -1.68, "O2": -1.67, "O3": -1.67, "O4": -1.67, "O5": -1.67, "O6": -1.69, "O7": -1.69, "O8": -1.67, "O9": -1.65, "O10": -1.68, "O11": -1.67, "O12": -1.67, "O13": -1.66, "O14": -1.66, "O15": -1.66, "O16": -1.67, "O17": -1.65, "O18": -1.6, "O19": -1.59, "O20": -1.66, "O21": -1.65}, "mean_basin_volumes_Å3": {"Ba": 23.9, "Al": 3.5, "B": 1.6, "O": 16.5}}, "ground_state": {"method": "r²SCAN", "program": "our DFT code", "energy_above_hull_meV_per_atom": 0, "magnetic_order": "none"}, "run_times": {"this_property": ["Our DFT code, r²SCAN single point with Bader charges (71 atoms, 45 k-points): 67 s on 16 vCPUs (AMD EPYC)."]}}